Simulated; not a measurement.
{"formula": "Cs", "space_group": "Im-3m", "property": "the elastic constants, and the bulk, shear and Young's moduli, in a hybrid", "method": {"name": "small strains in a hybrid, starting from the crystal as relaxed in PBE0", "program": "dft", "run_in": "PBE0", "as_run": ["The DFT code strained the relaxed crystal in PBE0. Its stresses are corrected for a coarse k-mesh by runs of r²SCAN. r²SCAN has next to no gap there, so that correction is rough. With unscreened exchange a metal's shear constants may be further off."], "by_quantity": ["elastic constant C₁₁, elastic constant C₁₂, elastic constant C₁₃, elastic constant C₃₃, elastic constant C₄₄, elastic constant C₆₆: PBE0; from a calculation that gave no moduli"], "in_general": "The crystal is strained slightly along each independent direction, in the hybrid that relaxed it and its own magnetic order. Each cell's atoms are relaxed on a coarse k-mesh, and r²SCAN's change of stress on a fine one corrects for that, except in a magnetic or correlated insulator, or where a strain nearly closes r²SCAN's gap. The moduli are Hill's means at 0 K. The DFT code relaxes the crystal and each strained cell's atoms, and gives the stresses. Our own scripts combine them and fit the constants.", "caveats": ["Those differ slightly, which adds to the error of any difference between the runs, and can by itself fail a check."]}, "caution": "Some of these results are doubtful; see the notes after them.", "values": {"bulk_modulus_in_GPa": null, "shear_modulus_in_GPa": null, "Young's_modulus_in_GPa": null}, "structure": {"cell": {"a": 6.25}, "sites": [["Cs", "2a", 0, 0, 0]], "relaxed_in": "PBE0", "starting_structure": "a measured one from the Crystallography Open Database"}, "notes_on_the_results": {"notes": ["The DFT code strained the relaxed crystal in PBE0. Its stresses are corrected for a coarse k-mesh by runs of r²SCAN. r²SCAN has next to no gap there, so that correction is rough. With unscreened exchange a metal's shear constants may be further off.", "Elastic constants in GPa (atoms relaxed under strains of about 2%): C₁₁ = 2.1, C₁₂ = 1.9, C₄₄ = 0.9.", "Hill's mean would give a bulk modulus of 2.0 GPa and a shear modulus of 0.4 GPa. Those may be far off, and don't count as results, since a strain in the proportions ε₁ = ε₂ = −0.5, ε₃ = 1 costs too little to tell whether the crystal is mechanically stable.", "With 729 k-points on the coarse mesh in place of 512, it isn't clearly stable either."], "on_the_method": {"caveats": ["With 729 k-points on the coarse mesh in place of 512, it isn't clearly stable either."]}}, "run_times": {"this_calculation": ["r²SCAN relaxation in a fixed cell for the elastic constants (1 atom, 15×15×15 k-mesh, 1 step): 5 s on 4 vCPUs (AMD EPYC).", "r²SCAN relaxation in a fixed cell for the elastic constants, 2 runs (1 atom, 15×15×15 k-mesh, 1 step): 7 s each on 16 vCPUs (AMD EPYC).", "PBE0 relaxation in a fixed cell for the elastic constants, 2 runs (1 atom, 8×8×8 k-mesh, 1 step): 35 to 83 s each on 16 vCPUs.", "r²SCAN single point for the elastic constants, 4 runs (1 atom): from 5 s (8×8×8 k-mesh) to 6 s (9×9×9 k-mesh) on 4 vCPUs (AMD EPYC), summing to 23 s.", "r²SCAN single point for the elastic constants, 2 runs (1 atom, 15×15×15 k-mesh): 8 s each on 4 vCPUs (AMD EPYC).", "PBE0 single point for the elastic constants, 2 runs (1 atom, 9×9×9 k-mesh): 71 s to 2.2 min each on 16 vCPUs.", "Together these used 92 vCPU-minutes."]}}